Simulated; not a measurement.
{"formula": "NdRh2Ge2", "space_group": "I4/mmm", "property": "relaxed structure and formation energy", "method": {"name": "r²SCAN", "program": "our DFT code", "known_error": "On compounds of trivalent lanthanides with 4f in the core in our tests, it missed measured volumes by 1.5% and five formation enthalpies by 0.1 eV per atom on average. Its competing phases and elements may have used one too. Put on one zero, their energies agreed within 0.13 meV per atom in nine of ten, but about one magnetic run in fifty ended in another state."}, "notes": ["A learned potential took the relaxation's first steps, and DFT finished it. No distortion of lower symmetry was looked for, except any that an order of spins or orbitals brings, so the crystal may be unstable against one.", "The hull is built from a list of measured and predicted phases of these elements, in the same method. Most of those were relaxed by a learned potential and then loosely by DFT, which in a few left the potential's cell as it was.", "The states at the Fermi level are averaged over about 0.1 eV.", "The formation energy is relative to double hcp Nd, fcc Rh and diamond Ge.", "Nd is calculated as trivalent, with its 4f electrons held in the core, so their moment and levels are left out. Its PAW file is pslibrary's, regenerated with an added f projector that was set by agreement with VASP.", "Holding 4f in the core leaves false steps in formation energy from one lanthanide to the next. The energy above the hull mostly cancels these steps. A frozen 4f shell overstates the lanthanides' contraction. In our r²SCAN tests against measured cells, insulators' volumes were typically 2% too large with Pr or Nd and 1 to 2% too small with Dy to Tm, against 0.5% too large with Y, La or Lu."], "caution": "Some of these results are doubtful; see the notes after them.", "values": {"formation_energy_eV_per_atom": -0.964, "energy_above_hull_meV_per_atom": 0, "band_gap_eV": 0.0, "states_at_fermi_level_per_eV_per_atom": 0.54, "unenhanced_sommerfeld_coefficient_mJ_per_K2_per_mol_of_atoms": 1.26, "density_g_per_cm3": 9.11, "volume_Å3_per_atom": 18.07, "magnetic_order_without_4f_moments": "none", "dimensions_of_bonding": 3, "is_polar": false, "nearest_neighbours_Å": {"Rh–Ge": 2.45, "Nd–Ge": 3.22}, "neighbours": {"Nd": "8 Ge at 3.22 Å and 8 Rh at 3.34 Å", "Rh": "4 Ge at 2.45 Å, 4 Rh at 2.94 Å and 4 Nd at 3.34 Å", "Ge": "4 Rh at 2.45 Å, 1 Ge at 2.62 Å and 4 Nd at 3.22 Å"}, "lowest_mixture_of_other_formulas": [{"formula": "NdRh3Ge2", "space_group": "Imma", "share_of_atoms": 0.436, "formation_energy_eV_per_atom": -0.89, "structure_is_by_analogy": true}, {"formula": "Nd2Rh3Ge5", "space_group": "Ibam", "share_of_atoms": 0.364, "formation_energy_eV_per_atom": -0.871, "structure_is_from": "the Materials Project"}, {"formula": "Nd3Rh4Ge4", "space_group": "Immm", "share_of_atoms": 0.2, "formation_energy_eV_per_atom": -0.974, "structure_is_by_analogy": true}], "energy_above_that_mixture_meV_per_atom": -64}, "measured": ["Measured at an unlisted temperature: a = 4.153 Å and c = 10.363 Å (Salamakha et al., Journal of Alloys and Compounds 316, 220, 2001; COD 1526433). The relaxed volume is 1.1% larger. In the measured cell, the relaxed fractional coordinates put every atom within 0.01 Å of its measured place.", "Measured: volume 17.87 Å³/atom (diffraction)."], "structure": {"cell": {"a": 4.153, "c": 10.475}, "sites": [["Nd", "2a", 0, 0, 0], ["Rh", "4d", 0, 0.5, 0.25], ["Ge", "4e", 0, 0, 0.375]], "relaxed_in": "r²SCAN", "before_relaxation": {"source": "a measured one from the Crystallography Open Database", "space_group": "I4/mmm", "cell": {"a": 4.153, "c": 10.363}, "sites": [["Nd", "2a", 0, 0, 0], ["Rh", "4d", 0, 0.5, 0.25], ["Ge", "4e", 0, 0, 0.3755]]}}, "notes_on_the_results": {"notes": ["Learned potentials relaxed some other structures of this formula and put them higher, and DFT didn't calculate them, so one may still be lower. The nearest is in space group P4/nmm, and is estimated to lie about 40 meV per atom higher.", "The relaxed crystal is itself among the listed phases, one from the Materials Project, and the Materials Project or the COD lists a sample in its space group.", "No lower state came from starting with parallel or opposed spins."]}, "run_times": {"relaxation_and_ground_state": ["The learned potential PET-OMat, first guess at the structure, which DFT may not use (5 atoms): 14 s on 4 vCPUs (AMD EPYC).", "Our DFT code, r²SCAN single point, 12 runs: from 8 s (5 atoms, 128 k-points, spin-polarised) to 25 s (10 atoms, 200 k-points, spin-polarised, light settings) on 4 vCPUs, summing to 2.9 min.", "Our DFT code, r²SCAN relaxation (5 atoms, 400 k-points, 5 steps): 11 s on 4 vCPUs (AMD EPYC).", "Our DFT code, r²SCAN single point with band energies (5 atoms, 512 k-points, bands at 210 k-points): 30 s on 4 vCPUs (Intel Xeon).", "Together these used 15 vCPU-minutes."]}}